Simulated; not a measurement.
{"formula": "La2Mg4CoPt", "space_group": "Amm2", "property": "magnetic ordering temperature, exchange couplings and magnons", "method": {"name": "r²SCAN linear response, with a classical Monte Carlo", "program": "The DFT code and UppASD 6.0.2"}, "notes": ["These values belong to the calculated collinear order, which may well not be the real one, and another order would have others.", "The spins are turned slightly, with all the electrons free to relax, and the energy is mapped on E = −Σ J e·e over pairs of unit vectors, so a positive J favours parallel spins.", "The Curie–Weiss temperature is much rougher than an ordering temperature, and can have the wrong sign where couplings compete.", "A coupling's neighbours are the number of such pairs that an atom of its first site has, on average.", "An element's sites are numbered as they come in the structure.", "The values leave out spin–orbit coupling.", "The remaining notes are on the crystal's structure and ground state.", "r²SCAN puts the magnetic metals Cr, Fe and Co too low in energy beside many of their compounds, so one that has been made can seem unstable, most of all where that element is among its competing phases.", "r²SCAN can give a metal moments that are too large, or that the real one lacks, and can choose the wrong order."], "structure": {"cell": {"a": 8.472, "b": 4.258, "c": 10.389}, "sites": [["La", "2a", 0, 0, 0], ["La", "2b", 0.5, 0, 0.1158], ["Mg", "4c", 0.1953, 0, 0.7133], ["Mg", "4c", 0.306, 0, 0.4], ["Co", "2a", 0, 0, 0.284], ["Pt", "2b", 0.5, 0, 0.8282]], "relaxed_in": "r²SCAN", "starting_structure": "a calculated one from the Open Quantum Materials Database"}, "values": {"curie_temperature_K": 208, "mean_field_temperature_K": 292, "curie_weiss_temperature_K": 292, "model_keeps_the_order": true, "magnon_bandwidth_meV": 186, "spin_wave_stiffness_meV_Å2": 674, "exchange_stiffness_pJ_per_m": 1.9, "mean_spins_with_what_they_induce_μB": {"Co": 1.29}, "chief_couplings": [{"pair": "Co–Co", "distance_Å": 4.26, "neighbours": 2, "J_meV": 20.2}, {"pair": "Co–Co", "distance_Å": 5.61, "neighbours": 4, "J_meV": 4.8}, {"pair": "Co–Co", "distance_Å": 8.23, "neighbours": 4, "J_meV": 1.3}, {"pair": "Co–Co", "distance_Å": 8.47, "neighbours": 2, "J_meV": 2.4}, {"pair": "Co–Co", "distance_Å": 10.16, "neighbours": 8, "J_meV": 0.38}, {"pair": "Co–Co", "distance_Å": 10.39, "neighbours": 2, "J_meV": 1.3}]}, "ground_state": {"method": "r²SCAN", "program": "dft", "energy_above_hull_meV_per_atom": 60, "magnetic_order": "ferromagnetic"}, "notes_on_the_results": {"notes": ["In this calculation it is a metal. The moment on La1 (0.20 μB) counts as induced, and not as a spin. Induced moments are by Hirshfeld's partitioning.", "All of one atom's couplings add up to: Co +75.6 meV. The model fades them out between 12 and 24 Å, and each sum is of the faded ones, though the chief couplings are given whole.", "In the model this order is stable against every small turn, so no spiral, canting or other order lies lower.", "The magnons are from linear spin-wave theory without anisotropy. Their stiffness is the geometric mean of three principal values that run from 510 to 860 meV Å². The higher magnons would be broadened by the electrons' spin flips.", "The response is on a k-mesh of 648 points, with a smearing of 0.1 eV.", "A metal's distant couplings converge slowly. In our test on 142 metals of up to 16 atoms, by the force theorem, a k-mesh 1.5 times as fine, with the couplings faded out by 36 Å, changed the mean-field temperature by a median 1%. It changed those stiffnesses and magnon speeds that we would give as values by a median 3%, and one in ten by over 14%, and it reversed the order's stability against small turns in 9 of the metals."]}, "run_times": {"this_property": ["r²SCAN single point (8 atoms, 80 k-points, spin-polarised, light settings): 17 s on 4 vCPUs (AMD EPYC).", "r²SCAN single point with exchange couplings (8 atoms, 648 k-points, spin-polarised): 21 min on 16 vCPUs (Intel Xeon).", "UppASD, classical Heisenberg Monte Carlo temperature scan with the model's ground state and spin waves (1 spin and 161 couplings per cell, supercells of some thousands of spins): 2.5 min on 2 vCPUs (AMD EPYC).", "Together these used 5.6 vCPU-hours."]}}